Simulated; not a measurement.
{"formula": "Ti5RhGa2", "space_group": "I4/mmm", "property": "Bader charges", "method": {"name": "r²SCAN, with Bader's analysis of the density", "program": "our DFT code", "known_error": "In our tests on over 100 crystals, our DFT code's and VASP's mean charges of an element differed by 0.01 e in the median, and by about 0.3 e at most, in perchlorates, where our DFT code's match a calculation with all the electrons."}, "notes": ["Sites are numbered by element in the order of the structure's list, and are given only where an element's atoms differ by 0.05 e or more.", "A Bader charge is not an oxidation state: in a salt it's usually smaller, and in an alloy it also counts how the atoms share the space.", "Our own script averages the atoms' charges, and gives any maximum of the density on a bond between two like atoms of a non-metal or metalloid to those atoms.", "Electrons between the atoms, as in an electride, count as an atom's unless the density has a maximum there."], "caution": "The crystal's structure or ground state is in some doubt; see the notes after the results.", "structure": {"cell": {"a": 4.546, "c": 12.042}, "sites": [["Ti", "2a", 0, 0, 0], ["Ti", "8g", 0, 0.5, 0.1219], ["Rh", "2b", 0, 0, 0.5], ["Ga", "4e", 0, 0, 0.2462]], "relaxed_in": "r²SCAN", "starting_structure": "a calculated one from the Alexandria database"}, "values": {"mean_charges_e": {"Ti": 0.92, "Rh": -2.27, "Ga": -1.15}, "charges_of_unlike_sites_e": {"Ti1": 0.49, "Ti2": 1.02}, "mean_basin_volumes_Å3": {"Ti": 12.0, "Rh": 24.4, "Ga": 20.0}}, "ground_state": {"method": "r²SCAN", "program": "our DFT code", "energy_above_hull_meV_per_atom": 126, "magnetic_order": "antiferromagnetic"}, "notes_on_the_results": {"notes": ["The remaining notes are on the crystal's structure and ground state.", "Only some starts reach its moments, and DFT often gives such a metal moments that the real one lacks, so this one's may not be real."]}, "run_times": {"this_property": ["Our DFT code, r²SCAN single point with Bader charges (16 atoms, 400 k-points, spin-polarised): 2.3 min on 16 vCPUs (Intel Xeon)."]}}